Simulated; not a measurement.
{"formula": "PuVCl5", "space_group": "P2_1/m", "property": "magnetic ground state among collinear orders", "method": {"name": "r²SCAN+U+rVV10 (U = 1 eV on V)", "program": "dft", "known_error": "On oxides and halides with a U in our tests, it told rightly whether a magnet has a net moment or is an antiferromagnet in 158 of 184, missed measured ordered moments by 0.3 μB on average, and gave an order to 10 of 11 that really have none."}, "notes": ["The moments are spins alone, and a site's is that within a sphere whose radius is about 0.4 of its atom's shortest bond.", "The values with spin–orbit coupling rest on a further run, with no atom moved and the spins started along c. All the others leave it out. A small change in an actinide's spin doesn't show that the coupling matters little.", "A partly filled 5f shell has several states in r²SCAN, and a calculation can end in one that is up to 0.1 eV per atom above the lowest, with another gap and another ranking of the magnetic orders.", "The moments on plutonium are the spins alone, without the orbital moment, which opposes the spin and is usually as large or larger. The real moments on plutonium, and their order, may be quite different, or they may vanish. With five 5f electrons plutonium's real moment is about 1 μB at most, and with six it is zero, so a larger spin here doesn't mean a larger real moment.", "r²SCAN puts the filled 5f levels of plutonium too high and the empty ones too low, so the real gap may be much wider than r²SCAN's, as it was by 1.5 to 2 eV in our tests of three dioxides."], "caution": "Some of these results are doubtful; see the notes after them.", "values": {"magnetic_order": "antiferromagnetic", "kind_of_order_is_decided_in_this_method": true, "net_moment_μB_per_formula_unit": 0.0, "site_moments_μB": {"Pu": [4.68, -4.68], "V": [2.49, -2.49]}, "with_spin_orbit": {"sizes_of_spin_moments_μB": {"Pu": 4.52, "V": 2.49}}, "without_it_on_the_same_k_points": {"sizes_of_spin_moments_μB": {"Pu": 4.68, "V": 2.49}}, "list_of_orders": [{"order": "spins opposed in all of the V–V pairs at 3.65 Å, none of the Pu–Pu pairs at 4.75 Å, all of the V–V pairs at 6.61 Å, all of the Pu–V pairs at 6.80 Å and none at 6.82 Å", "energy_meV_per_magnetic_atom": -5.8}, {"order": "the ground state's order (spins opposed in all of the V–V pairs at 3.65 Å, none of the Pu–Pu pairs at 4.75 Å, none of the V–V pairs at 6.61 Å, all of the Pu–V pairs at 6.80 Å and none at 6.82 Å)", "energy_meV_per_magnetic_atom": -5.8}, {"order": "spins opposed in all of the V–V pairs at 3.65 Å, all of the Pu–Pu pairs at 4.75 Å, none of the V–V pairs at 6.61 Å, all of the Pu–V pairs at 6.80 Å and none at 6.82 Å", "energy_meV_per_magnetic_atom": -5.1}, {"order": "parallel spins", "energy_meV_per_magnetic_atom": 0}, {"order": "Pu opposed to V (spins opposed in none of the V–V pairs at 3.65 Å, none of the Pu–Pu pairs at 4.75 Å, none of the V–V pairs at 6.61 Å, all of the Pu–V pairs at 6.80 Å and all at 6.82 Å)", "energy_meV_per_magnetic_atom": 8.2}]}, "structure": {"cell": {"a": 6.97, "b": 3.819, "c": 13.55, "beta": 94.33}, "sites": [["Pu", "2e", 0.1551, 0.25, 0.1453], ["V", "2e", 0.6056, 0.25, 0.6008], ["Cl", "2e", 0.1191, 0.25, 0.9236], ["Cl", "2e", 0.2868, 0.25, 0.5052], ["Cl", "2e", 0.4937, 0.25, 0.2937], ["Cl", "2e", 0.603, 0.25, 0.9103], ["Cl", "2e", 0.9184, 0.25, 0.7026]], "relaxed_in": "r²SCAN+U+rVV10 (U = 1 eV on V)", "starting_structure": "a calculated one from the Alexandria database"}, "ground_state": {"method": "r²SCAN+U+rVV10", "program": "dft", "energy_above_hull_meV_per_atom": 49}, "notes_on_the_results": {"notes": ["By their coarse meshes of k-points, the list's energies can be several meV off.", "Spins are opposed in all of the V–V pairs at 3.56 Å and in none of the Pu–Pu pairs at 3.82 Å.", "This is the lowest state found from 27 collinear starts. The list's distances and energies, per Pu or V atom, are from rougher runs with fewer k-points, on the structure relaxed from parallel spins. With the two compared states relaxed and with the full k-points, this state lies 8.8 meV per Pu or V atom below parallel spins. The list leaves out further states, from −4.9 up."]}}